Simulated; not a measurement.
{"formula": "Mn2Pt9Bi", "space_group": "P4/mmm", "property": "electric field gradients and quadrupole couplings", "method": {"name": "r²SCAN", "program": "dft", "known_error": "These runs use the DFT code's usual PAW data, as the ground state did."}, "notes": ["Spin–orbit coupling is left out, which can move the gradients at and beside Pt and Bi. In our tests it moved some heavy elements' by next to nothing, and Bi's in Bi₂Se₃ by over half.", "At Mn, Pt1, Pt2, Pt3 and Pt4, a coarser mesh of k-points may change the gradient by up to a quarter, or by 0.04 × 10²¹ V/m² where it is small.", "The gradients are those of the magnetic state, whose order, uneven filling of the orbitals or slight distortion can give a site a gradient or an asymmetry that the structure's symmetry forbids. Where it makes a site's atoms differ, the largest is given. An NQR line leaves out the hyperfine field of that order, which would split it.", "The remaining notes are on the crystal's structure and ground state.", "r²SCAN can give a metal moments that are too large, or that the real one lacks, and can choose the wrong order."], "caution": "The crystal's structure or ground state is in some doubt; see the notes after the results.", "structure": {"cell": {"a": 3.966, "c": 12.112}, "sites": [["Mn", "2g", 0, 0, 0.3424], ["Pt", "1c", 0.5, 0.5, 0], ["Pt", "2e", 0, 0.5, 0.5], ["Pt", "2h", 0.5, 0.5, 0.3404], ["Pt", "4i", 0, 0.5, 0.1827], ["Bi", "1a", 0, 0, 0]], "relaxed_in": "r²SCAN", "starting_structure": "a calculated one from the Alexandria database"}, "values": {"sites": {"Mn": {"Vzz_1e21_V_per_m2": -0.24, "asymmetry": 0.0, "isotope": "55Mn", "quadrupole_coupling_size_MHz": 1.92, "highest_NQR_line_MHz": 0.575}, "Pt1": {"Vzz_1e21_V_per_m2": -19.8, "asymmetry": 0.0}, "Pt2": {"Vzz_1e21_V_per_m2": -2.65, "asymmetry": 0.11}, "Pt3": {"Vzz_1e21_V_per_m2": -2.44, "asymmetry": 0.0}, "Pt4": {"Vzz_1e21_V_per_m2": -10.4, "asymmetry": 0.29}, "Bi": {"Vzz_1e21_V_per_m2": 17.8, "asymmetry": 0.0, "Vzz_axis": "along c", "isotope": "209Bi", "quadrupole_coupling_size_MHz": 181, "highest_NQR_line_MHz": 30.2}}}, "ground_state": {"method": "r²SCAN", "program": "dft", "energy_above_hull_meV_per_atom": 46, "magnetic_order": "ferromagnetic", "kind_of_order_is_decided_in_this_method": false}, "notes_on_the_results": {"notes": ["The gradients are for atoms at rest. Vzz is the tensor's principal value of largest size. A coupling is the size of eQVzz/h, for the isotope's tabulated quadrupole moment Q (Stone, IAEA, INDC(NDS)-0833, 2021, and for Bi arXiv:2503.19488). A site's number counts its element's sites in the structure's order.", "By Löwdin's projections in the DFT code, Bi's p orbital along the axis of Vzz holds 0.98 electrons, and the two across it 1.00 each on average. These counts move charge from anions to cations, so they compare only between sites with like neighbours, and to about 0.03 electron. In our tests an imbalance of under 0.2 electron followed the gradient poorly.", "The gradient at Pt1, Pt2, Pt3 and Pt4 is what is left of large parts that cancel.", "We haven't compared a gradient at Pt1, Pt2, Pt3 and Pt4 with measurement, so the known error doesn't cover it.", "The remaining notes are on the crystal's structure and ground state.", "The magnetic order is undecided, since the lowest states are too close to rank with confidence."]}, "run_times": {"this_property": ["r²SCAN single point with electric field gradients (12 atoms, 972 k-points, spin-polarised): 61 s on 16 vCPUs (Intel Xeon).", "r²SCAN single point with electric field gradients on a coarser k-mesh as a check (12 atoms, 486 k-points, spin-polarised): 3.0 min on 4 vCPUs (Intel Xeon).", "r²SCAN single point (12 atoms, 484 k-points, spin-polarised): 63 s on 16 vCPUs (Intel Xeon).", "Together these used 45 vCPU-minutes."]}}